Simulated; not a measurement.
{"formula": "K2MgH4", "space_group": "I4/mmm", "property": "point defect", "of": {"defect": "Mg vacancy"}, "method": {"name": "r²SCAN supercell at one k-point, searched from several starting structures in PBEsol, corrected for its size, and set against HSE06's band edges", "program": "VASP 6.6.1, with our DFT code for the band edges and the permittivity, and pydefect 0.10.1 for the correction"}, "notes": ["Charges from +2 to −2 were calculated, in a supercell of 63 atoms whose images lie 10.9 Å apart. There, at one mean-value k-point, away from Γ, VASP relaxed 27 defect structures with PBEsol, and then, with r²SCAN, the best at each charge that the defect held. A relaxation stops, often at its first step in the second functional, once it is predicted to gain under 4 meV more in the first or 8 meV in the second, and that gain is counted. One that runs out of steps may have up to 50 meV left. The size correction (after Kumagai and Oba) uses a static permittivity of 6.4 to 7.6 by axis.", "The remaining notes are on the crystal's structure and ground state.", "The gap in r²SCAN is typically 20 to 30% too narrow, by our tests."], "caution": "Some of these results are doubtful; see the notes after them.", "structure": {"cell": {"a": 4.009, "c": 13.529}, "sites": [["K", "4e", 0, 0, 0.3558], ["Mg", "2a", 0, 0, 0], ["H", "4c", 0, 0.5, 0], ["H", "4e", 0, 0, 0.1479]], "relaxed_in": "r²SCAN", "starting_structure": "a measured one, of the deuterated compound, from the Crystallography Open Database"}, "values": {"host_band_gap_eV": 4.51, "stable_charges": [2, 0, -2], "transition_levels": [{"charges": "+2/0", "above_valence_band_eV": 1.77, "below_conduction_band_eV": 2.74}, {"charges": "0/-2", "above_valence_band_eV": 2.96, "below_conduction_band_eV": 1.55}], "formation_energy_with_fermi_level_at_valence_band_top_eV": {"+2": -0.91, "+1": 1.85, "0": 2.63, "-2": 8.55}, "formation_energy_with_fermi_level_in_mid_gap_eV": 2.63, "growth_for_these_energies": {"chemical_potentials_from_elements_at_0_K_eV": {"Mg": 0.0}, "in_equilibrium_with": ["elemental K", "elemental Mg"]}}, "ground_state": {"method": "r²SCAN", "program": "our DFT code", "energy_above_hull_meV_per_atom": 0, "magnetic_order": "none"}, "notes_on_the_results": {"notes": ["Aligned by the mean electrostatic potential, HSE06's valence-band top lies 0.38 eV below r²SCAN's, and its conduction-band bottom 0.13 eV above r²SCAN's, whose gap is 4.00 eV with the supercell's settings. Unless it is said below, a deep level stays put while those edges move, so its depth changes by that edge's shift.", "The level (+2/0) takes more than one electron at once (negative U), and there the charge +1 lies 0.99 eV higher. The level (0/−2) takes more than one electron at once (negative U), and there the charge −1 lies 0.73 eV higher with its hole self-trapped (and its self-interaction taken out).", "At a charge of −2, its 6 nearest H (at first 2.00 Å away) move by 0.2 to 0.5 Å outwards. At a charge of 0, one H atom nearby moves 3.3 Å, into the empty site, and then has 1 H at 0.76 Å. At a charge of +2, one H atom nearby moves 2.4 Å, into the empty site, and then has 1 H at 0.78 Å, while one other H atom moves 2.3 Å, and 4 atoms have between them formed 2 H–H bonds of 0.79 Å.", "By these energies the crystal can't form from H₂ at 1000 K and 1 bar (−0.71 eV for H), so the growth that needs the least of that gas is taken, whether or not it is the best.", "At a charge of 0 or above, the vacancy's holes can bond the anions around it in many ways. So further starting structures brought those anions together, or moved one towards the empty site. The most promising new structures, if any, were also relaxed in r²SCAN, and count where it finds them clearly lower. A still lower one isn't ruled out. At a charge of −1 the hole is trapped on the sites of two H that were 3.35 Å apart and have joined into H₂, and its level is taken to move with the valence-band top. The orbital beside those two H is unlike the valence band's, so a better functional would move the two differently, and the energy is less certain than usual. Zero-point motion, which is large for H, is left out.", "With the Fermi level at the valence-band top, the formation energy is 6.32 eV at a charge of −1. By these runs that charge is never stable.", "With the Fermi level less than 0.46 eV above the valence-band top, or less than 0.24 eV below the conduction-band bottom, its energy is below zero, so it would form until it had pushed the Fermi level back.", "Only the nearest neighbours are listed, so longer bonds may be left out. HSE06 often makes so wide a gap too narrow, by a few tenths of an eV or, in the widest, by over 2 eV, so levels may lie further from one edge or both than is given, and one just inside the true gap may be missed. The edges' error also passes into the formation energies of charged states, and of those with a shallow or localised carrier."], "on_the_method": {"known_error": "This sort of defect wasn't checked systematically, but donors' levels deeper than 0.1 eV were 0.4 eV from measured ones on average, and anion vacancies' 0.6 eV; formation energies were 0.5 eV off for Schottky and Frenkel pairs, nearly all in halides, and a like calculation of neutral oxygen vacancies was 0.8 eV off."}}, "run_times": {"this_property": ["Our DFT code, r²SCAN single point (7 atoms, 100 k-points): 4 s on 4 vCPUs (AMD EPYC).", "Our DFT code, HSE06 single point with band energies (7 atoms, 75 k-points, bands at 5 k-points): 17 s on 16 vCPUs (AMD EPYC).", "Our DFT code, r²SCAN single point with band energies (7 atoms, 147 k-points, bands at 4 k-points): 4 s on 4 vCPUs (AMD EPYC).", "Our DFT code, r²SCAN DFPT Γ-point phonons, permittivity and Born charges with their ground state (7 atoms, 100 k-points, further k-points of its own for the field's response): 17 s on 4 vCPUs (AMD EPYC).", "pydefect, finite-size charge corrections, 38 runs: 2 to 4 s each on 4 vCPUs, summing to 89 s.", "Its runs, timed or not, include those on the perfect crystal, and any on an element, but not those behind its hull of competing phases."]}}